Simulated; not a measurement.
{"formula": "In2MoO4(TeO3)2", "space_group": "P2_1/c", "property": "point defect", "of": {"defect": "N on O's site", "site": ["O", "4e", 0.0824, 0.0486, 0.3256]}, "method": {"name": "HSE06 supercell at one k-point, with the atoms held where r²SCAN+rVV10 left them after a search in PBEsol, and corrected for its size", "program": "VASP 6.6.1, with our DFT code for the band gap and the permittivities, and pydefect 0.10.1 for the correction", "known_error": "Only two deep acceptors' levels were checked, which were 0.06 and 0.13 eV deeper than measured."}, "notes": ["VASP then ran HSE06 on three of the defect's structures and on the perfect cell, with the atoms held. Those are the states that were stable in r²SCAN or might become so, and the hybrid hasn't tested any other charge. The valence-band top is the perfect cell's highest level, moved by r²SCAN's step from its k-point to the true top, and the gap of 3.9 eV is HSE06's by our DFT code. These values leave out spin–orbit coupling, which hardly changes the ground state's gap.", "Only the nearest neighbours are listed, so longer bonds may be left out.", "In such a compound of Mo, HSE06's gap may be too wide as well as too narrow, and the levels' depths err with it.", "The remaining notes are on the crystal's structure and ground state.", "In a wide-gap oxide of Ti, V, Nb, Ta, Mo or W, the gap in r²SCAN+rVV10 is typically 0 to 15% below the measured edge of absorption, by our tests."], "values": {"host_band_gap_eV": 3.92, "stable_charges": [0, -1], "transition_levels": [{"charges": "0/-1", "above_valence_band_eV": 1.46, "below_conduction_band_eV": 2.46}]}, "structure": {"cell": {"a": 11.97, "b": 5.342, "c": 16.881, "beta": 131.83}, "sites": [["In", "4e", 0.0312, 0.2079, 0.1863], ["In", "4e", 0.1811, 0.7408, 0.1252], ["Mo", "4e", 0.3304, 0.7303, 0.3924], ["Te", "4e", 0.1879, 0.1945, 0.4657], ["Te", "4e", 0.3923, 0.2346, 0.7649], ["O", "4e", 0.0163, 0.1044, 0.9153], ["O", "4e", 0.0824, 0.0486, 0.3256], ["O", "4e", 0.1023, 0.5926, 0.9791], ["O", "4e", 0.189, 0.5306, 0.3732], ["O", "4e", 0.2067, 0.0759, 0.7186], ["O", "4e", 0.2549, 0.5686, 0.779], ["O", "4e", 0.2757, 0.0848, 0.134], ["O", "4e", 0.393, 0.5825, 0.9989], ["O", "4e", 0.3973, 0.5571, 0.2021], ["O", "4e", 0.48, 0.5783, 0.418]], "relaxed_in": "r²SCAN+rVV10", "starting_structure": "a measured one from the Crystallography Open Database"}, "ground_state": {"method": "r²SCAN+rVV10", "program": "our DFT code", "energy_above_hull_meV_per_atom": 0, "magnetic_order": "none"}, "notes_on_the_results": {"notes": ["Charges from +1 to −1 were calculated, in a supercell of 120 atoms whose images lie 10.7 Å apart. There, at one mean-value k-point, away from Γ, VASP relaxed nine defect structures with PBEsol, and then, with r²SCAN+rVV10, the best at each charge that the defect held. A relaxation stops, often at its first step in the second functional, once it is predicted to gain under 4 meV more in the first or 8 meV in the second, and that gain is counted. One that runs out of steps may have up to 50 meV left. The size correction (after Kumagai and Oba) uses a static permittivity of 11.9 to 19.5 by axis. Of three sites it is on the one that is lowest at a charge of −1, by 0.07 and 0.27 eV in PBEsol. Its other charges were started only there, and on another site its levels may differ. Of the ten sites that O has, only three were calculated.", "As the Fermi level rises through the gap, the defect's charge goes from 0 to −1. (0/−1) lies 1.46 eV above the valence-band top and 2.46 eV below the conduction-band bottom. No positive state was found to be stable in the gap.", "Counting from the valence-band top, the study from r²SCAN+rVV10's energies, in the same gap, has (+1/0) at 0.07 eV; (0/−1) at 1.50 eV.", "At a charge of −1, it has 1 Te at 1.95 Å and 2 In at 2.13 to 2.15 Å, where O had 1 Te at 1.95 Å and 2 In at 2.17 to 2.20 Å, and lies 0.3 Å off the site. At a charge of 0, with one unpaired electron and 74% of the atoms' spin on one N, it has 1 Te at 2.05 Å and 2 In at 2.18 to 2.22 Å, where O had 1 Te at 1.95 Å and 2 In at 2.17 to 2.20 Å."]}, "run_times": {"this_property": ["Our DFT code, r²SCAN single point, 2 runs (60 atoms): 42 s (60 k-points) and 2.1 min (12 k-points) on 16 vCPUs (Intel Xeon).", "Our DFT code, r²SCAN single point with band energies, 4 runs (60 atoms): from 67 s (12 k-points, bands at 37 k-points) to 91 s (12 k-points, bands at 20 k-points) on 16 vCPUs (Intel Xeon), summing to 5.1 min.", "Our DFT code, HSE06 single point with band energies (60 atoms, 8 k-points, bands at 1 k-point): 3.9 min on 32 vCPUs (Intel Xeon).", "Our DFT code, r²SCAN DFPT Γ-point phonons, permittivity and Born charges with their ground state (60 atoms, 12 k-points, 144-point k-mesh for the field's response in a reduced basis): 2.1 h on 32 vCPUs (Intel Xeon).", "pydefect, finite-size charge corrections, 10 runs: 2 to 4 s each on 4 vCPUs (Intel Xeon), summing to 25 s.", "Its runs, timed or not, include those on the perfect crystal, and the semilocal search for the defect's structures."]}}